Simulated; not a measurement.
{"formula": "Am2Br5", "space_group": "P2_1/m", "property": "magnetic ground state among collinear orders", "method": {"name": "r²SCAN+rVV10", "program": "dft", "known_error": "On compounds of Ce, Yb and the actinides in our tests, it told rightly whether a magnet has a net moment or is an antiferromagnet in 29 of 41, and gave moments to 30 of 43 that have no magnetic order."}, "notes": ["The moments are spins alone, and a site's is that within a sphere whose radius is about 0.4 of its atom's shortest bond.", "A label such as Am1 counts that element's sites, in the structure's order.", "The values with spin–orbit coupling rest on a further run, with no atom moved and the spins started along c. All the others leave it out.", "The polarisation is averaged over about 0.1 eV.", "Nearly all the compounds of Am from which the hull is built are copies of like elements' compounds, so a missing competing phase is likelier than usual.", "A partly filled 5f shell has several states in r²SCAN, and a calculation can end in one that is up to 0.1 eV per atom above the lowest, with another gap and another ranking of the magnetic orders. In our tests, r²SCAN's volumes for metals with moments on americium ran from 4 to 15% too large. In our tests against measurement, r²SCAN bound trivalent americium too weakly, by about 0.8 eV for each Am atom, and tetravalent by 0.4. So it can make americium divalent where it really isn't.", "The moments on americium are the spins alone, without the orbital moment. In trivalent americium, the usual kind, the orbital moment cancels the spin, so americium may really have no moment.", "Without a U, r²SCAN+rVV10 can turn an insulating oxide or halide with moments into a metal.", "r²SCAN+rVV10 can give a metal moments that are too large, or that the real one lacks, and can choose the wrong order."], "caution": "Some of these results are doubtful; see the notes after them.", "values": {"magnetic_order": "ferromagnetic", "kind_of_order_is_decided_in_this_method": false, "net_moment_μB_per_formula_unit": 13.0, "magnetisation_T": 0.69, "site_moments_μB": {"Am1": 6.21, "Am2": 6.3, "Br1": -0.04, "Br2": -0.04, "Br3": -0.04, "Br4": -0.03, "Br5": -0.03}, "spin_polarisation_at_fermi_level_percent": 100, "whole_band_gap_of_the_insulating_spin_eV": 4.18, "with_spin_orbit": {"sizes_of_spin_moments_μB": {"Am": 6.08}, "net_spin_moment_μB_per_formula_unit": 12.7}, "without_it_on_the_same_k_points": {"sizes_of_spin_moments_μB": {"Am": 6.26}, "net_spin_moment_μB_per_formula_unit": 13.0}, "list_of_orders": [{"order": "parallel spins", "energy_meV_per_magnetic_atom": 0}, {"order": "spins opposed in none of the Am1–Am1 pairs at 4.24 Å, none of the Am1–Am2 pairs at 4.50 Å, all of the Am1–Am1 pairs at 4.74 Å and none of the Am1–Am2 pairs at 5.82 Å", "energy_meV_per_magnetic_atom": 2.3}, {"order": "spins opposed in none of the Am1–Am1 pairs at 4.24 Å, none of the Am1–Am2 pairs at 4.50 Å, none of the Am1–Am1 pairs at 4.74 Å and all of the Am1–Am2 pairs at 5.82 Å", "energy_meV_per_magnetic_atom": 2.4}, {"order": "spins opposed in all of the Am1–Am1 pairs at 4.24 Å, half of the Am1–Am2 pairs at 4.50 Å, half of the Am1–Am1 pairs at 4.74 Å and half of the Am1–Am2 pairs at 5.82 Å", "energy_meV_per_magnetic_atom": 18.0}]}, "structure": {"cell": {"a": 7.73, "b": 4.243, "c": 13.432, "beta": 91.85}, "sites": [["Am", "2e", 0.065, 0.25, 0.348], ["Am", "2e", 0.5607, 0.25, 0.8468], ["Br", "2e", 0.1497, 0.25, 0.1285], ["Br", "2e", 0.1657, 0.25, 0.7248], ["Br", "2e", 0.4509, 0.25, 0.32], ["Br", "2e", 0.663, 0.25, 0.0672], ["Br", "2e", 0.8024, 0.25, 0.5154]], "relaxed_in": "r²SCAN+rVV10", "starting_structure": "a guess, made by putting other elements into another crystal's structure, with its cell estimated from like compounds, by learned potentials and a fit to DFT's volumes"}, "ground_state": {"method": "r²SCAN+rVV10", "program": "dft", "energy_above_hull_meV_per_atom": 0}, "notes_on_the_results": {"notes": ["By their coarse meshes of k-points, the list's energies can be several meV off.", "The crystal's strongest bonds, judged by their lengths, formed layers before its relaxation, and now form a three-dimensional network.", "The magnetic order is undecided, since the lowest states are too close to rank with confidence. One of them has opposed spins and no net moment, and the values are for another.", "This is the lowest state found from 20 collinear starts. The list's distances and energies, per Am, are from rougher runs with fewer k-points, on the structure relaxed from parallel spins. With the full k-points, and relaxed only where that promised a gain, the best other state (spins opposed in none of the Am1–Am1 pairs at 4.24 Å, none of Am1–Am2 at 4.50 Å, none of Am1–Am1 at 4.74 Å and all of Am1–Am2 at 5.82 Å) lies 2.4 meV per Am higher. The list leaves out further states, from +4.4 up.", "It is a half-metal, with its gap in the minority spin. DFT can miss strong correlation in the 5f bands of americium, so the real states at the Fermi level may be quite different.", "Spin–orbit coupling takes the ground state's density of states at the Fermi level from 1.10 to 1.46 per eV per atom. So large a change may come from a sharp peak, and is then unreliable."]}}